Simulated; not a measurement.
{"step": "CH3CH* → CH3C* + H*", "face": "CoSi(100)", "about": "Part of a network of reactions for the thermal atomic layer deposition of CoSi on itself. The slab was cut from the crystal at rev-vdW-DF2's lattice (a = 4.419 Å), and is 7.5 Å thick, with its lowest 50% of atoms held and Co and Si outermost. In rev-vdW-DF2 it had the lowest surface energy, by only 1 to 3%, of 29 endings of 6 low-index faces that aren't polar, each in its smallest cell, at chemical potentials midway between those of the film's equilibria with its two neighbouring solids. In rev-vdW-DF2's tests of this slab with Cl, CO and an adatom, a finer k-mesh than the energies' moved an energy of adsorption by up to 0.008 eV (0.5%), a wider cell (where the site was the same) by 0.005 eV (0.3%), and more held layers by 0.01 eV (0.7%), where the percentages are of those energies' mean size. The clean slab has no moment in rev-vdW-DF2, but r²SCAN+rVV10 has a magnetic state that is 20 meV an atom lower, which isn't used.", "method": "Plane-wave PAW DFT in our DFT code. rev-vdW-DF2 made the structures and vibrations, from starts that learned potentials proposed, and r²SCAN+rVV10, optB88-vdW and RPBE are single points on those structures. optB88-vdW is close kin to rev-vdW-DF2, so their agreement shows little, and RPBE has no dispersion, so it binds large fragments too weakly. A star marks what is adsorbed. Each fragment is alone in its cell on a clean face, where a film that grows is crowded and rough. Energies are electronic, with no zero-point energy unless they say so. The slab is Co48Si48, with its lowest 48 atoms held, in a cell of 1.17 nm² by 25 Å, with a dipole correction. Its k-mesh is 2×2 shifted for structures and 3×3 for energies, which are extrapolated from a Gaussian smearing of 0.2 eV. Each energy had a search for lower electronic states. rev-vdW-DF2's also tested for a magnet, and the other methods have spin only where it found one. Wavenumbers are with the slab held still, so by the reduced mass the stretch of a bond to one of its atoms is too low, by up to about half where that atom is much the lighter. Reactants and products are each at their lowest found, and apart, from runs that aren't among those timed here. Atoms count as bonded within 1.22 times the sum of their covalent radii plus 0.1 Å, and hollows of different stacking aren't told apart.", "search": "The learned potential PET-MAD began 18 scans and 40 guesses with the bonds half made, and refined the lowest, which it also tried at 24 other places. Another learned potential climbed from 32 copies of the lowest tops. DFT tried 4 of the lowest paths, and a lower one may exist. Moves between sites and conformers are taken to be faster than the step. One calculator jumped between all these structures, which is the likely cause of any warning on its trajectory's energy.", "known_errors": ["Against 15 barriers of small molecules on Ru, Rh, Ir and NiAl, derived from measurements (three are those of functionals that match molecular beams, one of them RPBE), the mean absolute error was 0.41 eV (46% of the mean size) in rev-vdW-DF2, 0.50 (55%) in r²SCAN+rVV10, 0.35 (39%) in optB88-vdW and 0.16 (18%) in RPBE. On average rev-vdW-DF2 put the 7 from the gas 0.56 eV (77%) too low, the 5 splittings on the surface 0.29 eV (31%) too low and the 3 recombinations 0.28 eV (22%) too high. In rev-vdW-DF2, 29 differences between them of over 0.2 eV (0.87 on average) were 58% off, and 86% had the right sign. So rev-vdW-DF2 missed our pass mark (0.2 eV and 25%, with differences under 50% off and 85% right in sign). RPBE met it. Trends between faces are barely tested. No measured case had a halogen, a precursor or a large ligand, or was on Mo or a silicide.", "A random 162 steps were searched again on PET-MAD alone, about three times as hard and from another seed. In rev-vdW-DF2 its top was over 0.1 eV lower (about 14% of a typical barrier) in 24, and that much higher in 11. Only 10 of the lower ones were converged saddles that lead to the products, and those were at most 0.5 eV lower.", "As a test of the program alone, VASP made r²SCAN+rVV10 single points on the same structures for 1099 steps of smaller fragments without spin. Its barriers differed from our DFT code's by a mean 0.004 eV (0.6% of their mean size), and by at most 0.03."], "outcome": "The top is a saddle that was converged on DFT's forces, with a negative curvature along its mode. DFT relaxations from its two sides gave the structures before and after it. Those could stop at 0.05 eV/Å, so either may be a shelf and no true minimum.", "top_above_the_reactants_eV": {"rev-vdW-DF2": 0.67, "r²SCAN+rVV10": 0.78, "optB88-vdW": 0.68, "RPBE": 0.74, "range": "0.11 eV, 15% of their mean size (0.11 eV without RPBE)"}, "reaction_energy_eV": {"rev-vdW-DF2": 0.31, "r²SCAN+rVV10": 0.31, "optB88-vdW": 0.29, "RPBE": 0.42, "range": "0.13 eV, 39% of their mean size (0.02 eV without RPBE)", "signs": "agree"}, "rates": {"about": "By transition-state theory, at kT/h over the highest in free energy of the top and the two sides, with no tunnelling, diffusion or count of equivalent paths. Where two fragments meet, a constant is per site, and is to be multiplied by both coverages. The adsorbate's atoms vibrate harmonically on a rigid slab, with imaginary modes and those under 50 cm⁻¹ raised to that, which understates the entropy of what is loosely bound.", "°C": [200, 300, 400], "forward": {"rev-vdW-DF2_zero_point_change_to_the_top_eV": -0.11, "rev-vdW-DF2_prefactor_over_the_top_at_300_°C_per_s": "2.0e+13", "log10_rate_constant_per_s": {"rev-vdW-DF2": [7.3, 8.4, 9.2], "r²SCAN+rVV10": [6.1, 7.4, 8.4], "optB88-vdW": [7.2, 8.3, 9.1], "RPBE": [6.6, 7.8, 8.7], "range": [1.2, 1.0, 0.8], "range_without_RPBE": [1.2, 1.0, 0.8]}}, "backward": {"rev-vdW-DF2_zero_point_change_to_the_top_eV": -0.02, "rev-vdW-DF2_prefactor_over_the_top_at_300_°C_per_s": "7.2e+12", "log10_rate_constant_per_s": {"rev-vdW-DF2": [9.1, 9.8, 10.3], "r²SCAN+rVV10": [8.0, 8.9, 9.5], "optB88-vdW": [8.8, 9.5, 10.1], "RPBE": [9.6, 10.2, 10.6], "range": [1.6, 1.3, 1.1], "range_without_RPBE": [1.1, 0.9, 0.8]}}}, "in_rev-vdW-DF2": {"apart": {"CH3CH*": "C to 1 Co and 1 Si; C to 1 Co; H to 1 Co", "CH3C*": "C to 2 Co and 2 Si", "H*": "H to 1 Co and 1 Si"}, "along_the_path": {"before": {"eV_against_the_top_on_the_structures_mesh": -0.16, "parting_C1–H2_Å": 1.21, "bonded": "C to 2 Co and 1 Si; H to 1 Co"}, "top": {"eV_against_the_top_on_the_structures_mesh": 0.0, "parting_C1–H2_Å": 1.63, "bonded": "C to 2 Co and 1 Si; H to 1 Co"}, "after": {"eV_against_the_top_on_the_structures_mesh": -0.22, "parting_C1–H2_Å": 2.59, "bonded": "C to 2 Co and 1 Si; H to 1 Co and 1 Si"}}, "at_the_top": {"bonds_to_the_slab_Å": {"C1–Si(s)": [1.85], "C1–Co(s)": [1.9, 2.13], "H2–Co(s)": [1.5]}, "own_bonds_Å": {"C1–C3": 1.51, "C3–H4": 1.1, "C3–H5": 1.1, "C3–H6": 1.1}, "bader_charge_e": -0.95, "bader_charges_e": {"C1": -0.97, "H2": -0.07, "C3": 0.05, "H4": 0.01, "H5": 0.01, "H6": 0.01}, "work_function_eV": {"clean": 4.79, "with_it": 4.58}, "d_band_centre_of_the_bonded_atoms_when_clean_eV": -1.2, "largest_move_of_a_slab_atom_Å": 0.33, "wavenumbers_cm-1": "600i 142 176 244 341 393 435 532 983 1017 1100 1343 1413 1420 1973 2909 2961 2990", "structure_Å": "C1 0.00 0.00 1.04; H2 0.81 -1.34 1.49; C3 0.18 0.67 2.38; H4 1.24 0.92 2.56; H5 -0.40 1.60 2.43; H6 -0.16 0.02 3.20; Co(s) 0.26 1.15 -0.74; Si(s) -1.57 -0.24 0.10; Co(s) 0.94 -1.28 0.00"}}, "run_times": ["a search for a fragment's poses with the learned potential PET-MAD (102 atoms): 283 s on 16 vCPUs (AMD EPYC).", "a search for a step's saddles with the learned potential PET-MAD (102 atoms): 1,036 s on 16 vCPUs (AMD EPYC).", "rev-vdW-DF2 search for a saddle and its ends in our DFT code, with the learned potential PET-MAD choosing the steps, 2 runs (102 atoms): 608 to 933 s each on 16 vCPUs (AMD EPYC).", "rev-vdW-DF2 relaxation of a slab in our DFT code (96 atoms): 26 s on 16 vCPUs (AMD EPYC).", "rev-vdW-DF2 single point on a slab in our DFT code, with a search for lower electronic states, 3 runs (96 to 102 atoms): 18 to 777 s each on 16 vCPUs (AMD EPYC).", "r²SCAN+rVV10 single point on a slab in our DFT code, with a search for lower electronic states, 2 runs (96 to 102 atoms): 173 to 204 s each on 16 vCPUs (AMD EPYC).", "optB88-vdW single point on a slab in our DFT code, with a search for lower electronic states, 2 runs (96 to 102 atoms): 42 to 87 s each on 16 vCPUs (AMD EPYC).", "RPBE single point on a slab in our DFT code, with a search for lower electronic states, 2 runs (96 to 102 atoms): 36 to 61 s each on 16 vCPUs (AMD EPYC).", "searches for saddles and their ends with a learned potential, and not DFT (102 atoms): 24 s on one shared H100.", "rev-vdW-DF2 force constants of an adsorbate by finite differences in our DFT code (102 atoms): 748 s on 16 vCPUs (AMD EPYC)."]}